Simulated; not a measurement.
{"formula": "Zn4InGaO7", "space_group": "P6_3/mmc", "property": "surface energy and band edges", "of": {"face": "(1 0 -1 1)", "terminations": ["O, with Zn at 0.17 Å beneath it as cut", "In, with O at 0.31 Å, Zn at 0.48 Å, O at 0.56 Å, ZnO at 0.72 Å and Zn2GaO3 at 1.08 Å beneath it as cut"]}, "method": {"name": "r²SCAN on a slab", "program": "dft"}, "notes": ["The cut breaks 7.4 Zn–O (1.99 Å), 4.6 In–O (2.18 Å) and 1.9 Ga–O (1.89 Å) bonds per nm², for the two new faces together.", "The slab's two sides differ, so its energy and stress are their means, and any pair of numbers is in the order of the terminations.", "The slab is bare and stoichiometric. A learned potential (PET-OMat) chose its cut.", "The remaining notes are on the crystal's structure and ground state.", "The gap of an oxide of Zn, Cd, In or tetravalent Sn in r²SCAN is often half the real one."], "caution": "Some of these results are doubtful; see the notes after them.", "structure": {"cell": {"a": 3.279, "c": 32.833}, "sites": [["Zn", "4e", 0, 0, 0.1713], ["Zn", "4f", "1/3", "2/3", 0.0928], ["In", "2a", 0, 0, 0], ["Ga", "2c", "1/3", "2/3", 0.25], ["O", "2b", 0, 0, 0.25], ["O", "4e", 0, 0, 0.1114], ["O", "4f", "1/3", "2/3", 0.0331], ["O", "4f", "1/3", "2/3", 0.19]], "relaxed_in": "r²SCAN", "starting_structure": "a calculated one from the Materials Project", "slab": {"atoms": 156, "thickness_A": 17.0, "surface_cell": {"a": 3.28, "b": 33.0, "gamma": 87.2}}}, "values": {"mean_surface_energy_J_per_m2": null, "ionisation_energy_eV": null, "electron_affinity_eV": null}, "ground_state": {"method": "r²SCAN", "program": "dft", "energy_above_hull_meV_per_atom": 13, "magnetic_order": "none"}, "notes_on_the_results": {"notes": ["As cut, the slab has an electric field inside, from a polar cut or from charge that passes between its sides, and it wasn't relaxed. Another termination of this face needn't have one. Such a field tilts a slab's levels, and makes its energy depend on its thickness. So its figures are unreliable, and none is given as a value."], "on_the_method": {"known_error": "None applies, since it gives no value."}}, "run_times": {"this_property": ["The learned potential PET-OMat, first guess at the structure, which DFT may not use (26 atoms): 7 s on 4 vCPUs (Intel Xeon).", "The learned potential PET-OMat, screening and relaxations of candidate slabs, 6 runs: from 10 s (at most 128 atoms) to 9.6 min (at most 200 atoms, 7 faces) on 16 vCPUs (AMD EPYC), summing to 19 min.", "r²SCAN relaxation in a fixed cell, 6 runs (cell with vacuum): from 28 s (52 atoms, 15 k-points, 5 steps) to 3.3 min (286 atoms, 3 k-points, 5 steps) on 16 vCPUs (AMD EPYC), summing to 9.2 min.", "r²SCAN single point, 17 runs: from 13 s (26 atoms, 578 k-points) to 13 min (156 atoms, 34 k-points, cell with vacuum) on 16 vCPUs (AMD EPYC), summing to 45 min.", "r²SCAN single point, 5 runs: from 10 s (26 atoms, 49 k-points) to 45 s (26 atoms, 108 k-points) on 4 vCPUs (AMD EPYC), summing to 2.4 min.", "r²SCAN single point with band energies, 3 runs (cell with vacuum): from 2.5 min (156 atoms, 9 k-points, bands at 16 k-points) to 6.5 min (286 atoms, 4 k-points, bands at 13 k-points) on 16 vCPUs (AMD EPYC), summing to 14 min.", "r²SCAN single point with band energies (26 atoms, 49 k-points, bands at 1 k-point): 11 s on 4 vCPUs (AMD EPYC).", "HSE06 single point (26 atoms, 49 k-points): 24 s on 16 vCPUs (AMD EPYC).", "HSE06 single point, 2 runs (cell with vacuum): 29 min (104 atoms, 5 k-points) and 5.8 h (182 atoms, 3 k-points) on 32 vCPUs.", "HSE06 single point (52 atoms, 12 k-points, cell with vacuum): 8.2 min on 16 vCPUs (AMD EPYC).", "Together these used 228 vCPU-hours.", "These runs were for 6 cuts of its faces together."]}}